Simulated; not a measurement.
{"step": "Ni(acac)2* → Ni(CH3C(O)CC(CH3)O)(acac)* + H*", "covered_by": "Al*, 20 in the cell, or 12.2 a nm²", "abbreviations": {"acac": "acetylacetonate, C5H7O2"}, "face": "NiAl(110)", "about": "Part of a network of reactions for the thermal atomic layer deposition of NiAl on itself. The slab was cut from the crystal at rev-vdW-DF2's lattice (a = 2.881 Å), and is 6.2 Å thick, with its lowest 50% of atoms held and Al and Ni outermost. In rev-vdW-DF2 it had the lowest surface energy of 8 endings of 5 low-index faces that aren't polar, each in its smallest cell, at chemical potentials midway between those of the film's equilibria with its two neighbouring solids. In rev-vdW-DF2's tests of this slab with Cl, CO and an adatom, a finer k-mesh than the energies' moved an energy of adsorption by up to 0.02 eV (1.2%), a wider cell (where the site was the same) by 0.01 eV (1.1%), and more held layers by 0.04 eV (2.9%), where the percentages are of those energies' mean size.", "method": "Plane-wave PAW DFT in our DFT code. rev-vdW-DF2 made the structures and vibrations, from starts that learned potentials proposed, and r²SCAN+rVV10, optB88-vdW and RPBE are single points on those structures. optB88-vdW is close kin to rev-vdW-DF2, so their agreement shows little. RPBE has no dispersion, so it binds large fragments too weakly, to the slab and to each other. A star marks what is adsorbed. Energies are electronic, with no zero-point energy unless they say so. PET-MAD ran with D3 dispersion. The slab is Al56Ni56, with its lowest 56 atoms held, in a cell of 1.64 nm² by 27.5 Å, with a dipole correction. Its k-mesh is 2×2 shifted for structures and 3×3 for energies, which are extrapolated from a Gaussian smearing of 0.2 eV. Each energy had a search for lower electronic states. rev-vdW-DF2's also tested for a magnet, and the other methods have spin only where it found one. In a bond or a structure the slab's atoms are marked (s) and the layer's (l), and z is from the slab's highest atom under the layer alone. Atoms count as bonded within 1.22 times the sum of their covalent radii plus 0.1 Å, and hollows of different stacking aren't told apart. Wavenumbers are with the slab held still, so by the reduced mass the stretch of a bond to one of its atoms is too low, by up to about half where that atom is much the lighter. The layer is held still too, so the stretch of a heavy atom's bond to one of its light atoms can be several times too low. The layer serves as the surface. Its atoms stay near their places in the lowest arrangement found in which all touch the slab, and none of the slab's moves by over about 1.8 Å. Each energy is taken against that layer alone. Whatever the equation names is added to the whole layer. Whether such a layer would form, or last at a process's temperature, isn't tested here. Each reactant and product is at its lowest found, in a cell of its own with the whole layer.", "the_layer_alone_in_rev-vdW-DF2": {"copies_by_their_bonds": {"Al to 1 Al and 2 Ni": 10, "Al to 2 Al and 1 Ni": 6, "Al to 2 Al and 2 Ni": 4}, "contacts_of_bonding_length_between_copies": {"Al–Al": 47}}, "search": "The learned potential PET-MAD began 18 scans and 40 guesses with the bonds half made, and refined the lowest. DFT tried 2 of its lowest paths, and a lower one may exist. Moves between sites are taken to be faster than the step.", "known_errors": ["Against 15 barriers of small molecules on Ru, Rh, Ir and NiAl, derived from measurements (three are those of functionals that match molecular beams, one of them RPBE), the mean absolute error was 0.41 eV (46% of the mean size) in rev-vdW-DF2, 0.50 (55%) in r²SCAN+rVV10, 0.35 (39%) in optB88-vdW and 0.16 (18%) in RPBE. On average rev-vdW-DF2 put the 7 from the gas 0.56 eV (77%) too low, the 5 splittings on the surface 0.29 eV (31%) too low and the 3 recombinations 0.28 eV (22%) too high. In rev-vdW-DF2, 29 differences between them of over 0.2 eV (0.87 on average) were 58% off, and 86% had the right sign. So rev-vdW-DF2 missed our pass mark (0.2 eV and 25%, with differences under 50% off and 85% right in sign). RPBE met it. Trends between faces are barely tested. No measured case had a halogen, a precursor or a large ligand, or was on Mo or a silicide.", "In all 26 whole reactions that were checked against tabulated enthalpies (of metal halides, carbonyls and RuO₄), all four methods put the way from the gaseous precursor to the film too far uphill, by a mean 1.6 to 1.9 eV a molecule (47% to 57% of the mean size). Their spread doesn't show this error, and how it's shared among the steps is unknown.", "That check is of clean faces. Among spectators only two values were checked, water's binding among O on Ru and CO's barrier to burning among O on Rh (with 0.44 of a layer, against the measured 0.5), and the mean absolute error was 0.18 eV (20% of the mean size) in rev-vdW-DF2, 0.33 (37%) in r²SCAN+rVV10, 0.18 (21%) in optB88-vdW and 0.27 (30%) in RPBE. These are too few for a pass.", "A lower arrangement may exist. A fragment that is no step's reactant has seldom had such a start.", "Of 161 random states and tops on covered faces, a search twice as long from another seed found one lower by over 0.1 eV for 29 (18%), by 1.12 eV at most, and only a higher one for 25. It found one for 1 of the 2 that had none.", "In 14 random cases with no spin in the narrower cells, VASP's r²SCAN+rVV10 gave the saddles' heights over their two ends within 0.008 eV of this program's on average (1.0% of their mean size), and 0.04 eV at worst."], "outcome": "The top is a saddle that was converged on DFT's forces, with a negative curvature along its mode. DFT relaxations from its two sides gave the structures before and after it. Those could stop at 0.05 eV/Å, so either may be a shelf and no true minimum.", "top_above_the_reactants_eV": {"covered": {"rev-vdW-DF2": 1.31, "r²SCAN+rVV10": 1.41, "optB88-vdW": 1.35, "RPBE": 1.44, "range": "0.13 eV, 9% of their mean size (0.10 eV without RPBE)"}, "clean": {"rev-vdW-DF2": 1.68, "r²SCAN+rVV10": 2.02, "optB88-vdW": 1.84, "RPBE": 2.39}}, "top_above_the_free_molecule_eV": {"covered": {"rev-vdW-DF2": -1.95, "r²SCAN+rVV10": -2.14, "optB88-vdW": -2.18, "RPBE": 1.43, "range": "3.61 eV, 188% of their mean size (0.23 eV without RPBE)", "signs": "differ, but only by RPBE's"}, "clean": {"rev-vdW-DF2": -0.09, "r²SCAN+rVV10": -0.33, "optB88-vdW": -0.19, "RPBE": 2.46}}, "rise_of_the_top_from_the_clean_face_eV": {"rev-vdW-DF2": -1.87, "r²SCAN+rVV10": -1.81, "optB88-vdW": -1.99, "RPBE": -1.03, "range": "0.96 eV, 57% of their mean size (0.18 eV without RPBE)", "signs": "agree"}, "rates": {"about": "By transition-state theory, at kT/h over the highest in free energy of the top and the two sides, with no tunnelling, diffusion or count of equivalent paths. Where two fragments meet, a constant is per site, and is to be multiplied by both coverages. The adsorbate's atoms vibrate harmonically on a rigid slab, with imaginary modes and those under 50 cm⁻¹ raised to that, which understates the entropy of what is loosely bound. They leave out the layer's own vibrations and the entropy of its arrangements. The products apart have no energy here, so no rise to them is counted.", "°C": [200, 300, 400], "forward": {"rev-vdW-DF2_zero_point_change_to_the_top_eV": -0.2, "rev-vdW-DF2_prefactor_over_the_top_at_300_°C_per_s": "7.8e+12", "log10_rate_constant_per_s": {"rev-vdW-DF2": [0.9, 3.1, 4.6], "r²SCAN+rVV10": [-0.1, 2.2, 3.9], "optB88-vdW": [0.5, 2.7, 4.3], "RPBE": [-0.5, 2.0, 3.7], "range": [1.4, 1.1, 0.9], "range_without_RPBE": [1.0, 0.9, 0.7]}}, "from_the_gas": {"about": "Of an ideal gas that is trapped at every collision, and then either leaves or takes this step, on 15 sites a nm².", "collisions_per_site_and_s_at_10_Pa": [5000.0, 4600.0, 4200.0], "log10_chance_per_collision": {"rev-vdW-DF2": [0.0, 0.0, 0.0], "r²SCAN+rVV10": [0.0, 0.0, 0.0], "optB88-vdW": [0.0, 0.0, 0.0], "RPBE": [-21.4, -19.1, -17.5], "range": [21.4, 19.1, 17.5], "range_without_RPBE": [0.0, 0.0, 0.0]}}}, "in_rev-vdW-DF2": {"apart": {"Ni(acac)2*": "Ni to 1 Al; O to 2 Al (×2); C to 1 Al (×3); O to 1 Al (×2)"}, "along_the_path": {"before": {"eV_against_the_top_on_the_structures_mesh": -1.3, "parting_C8–H9_Å": 1.12, "bonded": "Ni to 1 Al; O to 2 Al (×2); C to 1 Al (×3); O to 1 Al (×2)"}, "top": {"eV_against_the_top_on_the_structures_mesh": 0.0, "parting_C8–H9_Å": 1.89, "bonded": "Ni to 2 Al; O to 2 Al (×2); C to 1 Al (×3); H to 1 Al; O to 1 Al (×2)"}, "after": {"eV_against_the_top_on_the_structures_mesh": -0.48, "parting_C8–H9_Å": 2.74, "bonded": "Ni to 1 Al; O to 2 Al (×2); C to 1 Al (×3); H to 1 Al and 1 Ni; O to 1 Al (×2)"}}, "at_the_top": {"bonds_to_the_slab_Å": {"Ni1–Al(l)": [2.87, 2.97], "O7–Al(l)": [1.87, 1.9], "C8–Al(l)": [2.08], "H9–Al(s)": [1.85], "C10–Al(l)": [2.07], "O15–Al(l)": [1.82], "O21–Al(l)": [1.97, 2.02], "C24–Al(l)": [2.1], "O29–Al(l)": [1.84]}, "own_bonds_Å": {"Ni1–C6": 2.0, "C2–C6": 1.53, "C6–O7": 1.46, "C6–C8": 1.47, "C8–C10": 1.48, "C10–C11": 1.53, "Ni1–O15": 1.89, "C10–O15": 1.5, "C16–C20": 1.49, "Ni1–O21": 2.0, "C20–O21": 1.44, "C20–C22": 1.35, "C22–C24": 1.48, "C24–C25": 1.53, "Ni1–O29": 2.1, "C24–O29": 1.47}, "bader_charge_e": -5.37, "bader_charges_e": {"Ni1": 0.63, "C2": 0.03, "C6": 0.28, "O7": -1.43, "C8": -0.71, "C10": -0.19, "C11": 0.03, "O15": -1.2, "C16": 0.03, "C20": 0.29, "O21": -1.4, "C22": -0.03, "C24": -0.09, "C25": 0.02, "O29": -1.28}, "work_function_eV": {"the_layer_alone": 4.48, "with_it": 3.75}, "wavenumbers_cm-1": "1064i 92 106 115 116 132 138 157 161 180 186 197 203 215 218 226 232 255 275 278 293 306 327 330 382 385 397 439 452 458 489 502 527 540 555 586 609 667 676 693 767 785 819 835 876 920 936 978 996 1001 1007 1011 1012 1041 1041 1115 1126 1158 1171 1186 1281 1336 1348 1349 1362 1405 1411 1419 1421 1427 1428 1432 1442 1618 2900 2905 2917 2925 2972 2972 2988 2996 3001 3028 3031 3059 3068", "structure_Å": "Ni1 0.00 0.00 3.01; C2 -0.86 -1.59 5.06; H3 -1.12 -0.61 5.48; H4 0.18 -1.80 5.33; H5 -1.50 -2.35 5.52; C6 -1.04 -1.62 3.54; O7 -0.44 -2.85 3.04; C8 -2.41 -1.41 3.04; H9 -1.67 -1.65 1.32; C10 -2.86 -0.02 3.29; C11 -3.60 0.29 4.59; H12 -4.49 -0.34 4.69; H13 -2.96 0.14 5.47; H14 -3.93 1.34 4.59; O15 -1.66 0.88 3.21; C16 2.78 -1.90 5.07; H17 1.97 -2.64 5.14; H18 3.08 -1.60 6.08; H19 3.62 -2.41 4.58; C20 2.37 -0.70 4.28; O21 1.76 -0.95 3.01; C22 2.60 0.60 4.60; H23 3.15 0.75 5.53; C24 2.30 1.85 3.87; C25 2.17 2.99 4.88; H26 3.08 3.08 5.49; H27 1.30 2.82 5.54; H28 2.02 3.96 4.37; O29 1.10 1.79 3.03; Al(l) -1.84 1.97 1.76; Al(l) 1.06 -2.45 1.94; Al(l) -1.48 -3.83 1.83; Al(l) -4.02 -2.50 2.33; Al(s) -2.71 -1.74 -0.21; Al(l) -4.17 0.35 1.73; Al(l) 3.39 -0.75 1.83; Al(l) 3.74 2.15 2.37; Al(l) 0.73 3.18 1.87"}}, "notes": ["Ni(acac)2* is bound differently on the clean face (Ni to 2 Al and 2 Ni; O to 1 Al (×2)), so the two faces' values are of unlike states.", "Ni(acac)2* is taken as it lands from the gas, with no full bond from its Ni to the slab. A form with one may be much lower, and may be the one in which it lands on another face."], "doubts": ["Some of these results are doubtful; see the notes after them."], "notes_on_the_results": {"doubts": ["In rev-vdW-DF2 3 of 5 starts of Ni(acac)2* didn't stay as they were. The lowest of those became Ni* + 2 acac*, 1.86 eV below the given state, which may be short-lived."]}, "run_times": ["a search for a fragment's layers with the learned potential PET-MAD (146 atoms): 3,855 s on 16 vCPUs (AMD EPYC).", "anneals by molecular dynamics, and relaxations with a learned potential, and not DFT (132 atoms): 59 s on one shared H100.", "relaxations with a learned potential, and not DFT (132 atoms): 1 s on one shared H100.", "rev-vdW-DF2 relaxation of a slab in our DFT code, 4 runs (132 atoms): 71 to 96 s each on 16 vCPUs (AMD EPYC).", "rev-vdW-DF2 single point on a slab in our DFT code, with a search for lower electronic states, 3 runs (132 atoms): 49 to 558 s each on 16 vCPUs (AMD EPYC).", "a search for a fragment's poses with the learned potential PET-MAD (161 atoms): 3,163 s on 16 vCPUs (AMD EPYC).", "a search for a step's saddles with the learned potential PET-MAD (161 atoms): 2,328 s on 16 vCPUs (Intel Xeon).", "rev-vdW-DF2 search for a saddle and its ends in our DFT code, with the learned potential PET-MAD choosing the steps (161 atoms): 5,072 s on 16 vCPUs (Intel Xeon).", "r²SCAN+rVV10 single point on a slab in our DFT code, with a search for lower electronic states, 2 runs (132 to 161 atoms): 442 to 943 s each on 16 vCPUs (Intel Xeon).", "optB88-vdW single point on a slab in our DFT code, with a search for lower electronic states, 2 runs (132 to 161 atoms): 141 to 446 s each on 16 vCPUs (Intel Xeon).", "RPBE single point on a slab in our DFT code, with a search for lower electronic states, 2 runs (132 to 161 atoms): 125 to 151 s each on 16 vCPUs (Intel Xeon).", "rev-vdW-DF2 single point on a slab in our DFT code, with a search for lower electronic states (161 atoms): 735 s on 32 vCPUs (Intel Xeon).", "rev-vdW-DF2 force constants of an adsorbate by finite differences in our DFT code, 4 runs (161 atoms): 1,565 to 4,160 s each on 16 vCPUs (AMD EPYC, Intel Xeon).", "a run of our DFT code that needed more memory (161 atoms): 2,604 s on 16 vCPUs (Intel Xeon).", "rev-vdW-DF2 force constants of an adsorbate by finite differences in our DFT code (161 atoms): 2,004 s on 32 vCPUs (Intel Xeon)."]}